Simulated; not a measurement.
{"formula": "PtRu2O6", "space_group": "P-3m1", "property": "magnetic ordering temperature, exchange couplings and magnons", "method": {"name": "r²SCAN linear response, with a classical Monte Carlo", "program": "The DFT code and UppASD 6.0.2"}, "notes": ["These values belong to the calculated collinear order, which may well not be the real one, and another order would have others.", "The spins are turned slightly, with all the electrons free to relax, and the energy is mapped on E = −Σ J e·e over pairs of unit vectors, so a positive J favours parallel spins.", "The magnons are from linear spin-wave theory without anisotropy.", "The Curie–Weiss temperature is much rougher than an ordering temperature, and can have the wrong sign where couplings compete.", "A coupling's neighbours are the number of such pairs that an atom of its first site has, on average.", "With the same couplings, quantum spins S would have mean-field and Curie–Weiss temperatures (S + 1)/S times as large as these classical ones.", "The values leave out spin–orbit coupling.", "The remaining notes are on the crystal's structure and ground state.", "The magnetic orders were compared without spin–orbit coupling, which is strong on Ru, and can change which is lowest.", "r²SCAN can choose the wrong magnetic order, or give one to a crystal that really has none."], "caution": "Some of these results are doubtful; see the notes after them.", "structure": {"cell": {"a": 8.672, "c": 4.571}, "sites": [["Pt", "1a", 0, 0, 0], ["Pt", "2d", "1/3", "2/3", 0.4764], ["Ru", "6g", 0.3562, 0, 0], ["O", "6i", 0.1187, 0.8813, 0.7949], ["O", "6i", 0.2228, 0.7772, 0.234], ["O", "6i", 0.445, 0.555, 0.727]], "relaxed_in": "r²SCAN", "starting_structure": "a calculated one from the Alexandria database"}, "values": {"neel_temperature_K": 27, "mean_field_temperature_K": 259, "curie_weiss_temperature_K": -224, "model_keeps_the_order": true, "magnon_bandwidth_meV": 88, "fastest_magnon_speed_km_per_s": 30, "slowest_magnon_speed_km_per_s": 12, "mean_spins_with_what_they_induce_μB": {"Ru": 0.73}, "chief_couplings": [{"pair": "Ru–Ru", "distance_Å": 2.49, "neighbours": 1, "spins": "opposed", "J_meV": -62.4}, {"pair": "Ru–Ru", "distance_Å": 3.09, "neighbours": 2, "spins": "opposed", "J_meV": 1.7}, {"pair": "Ru–Ru", "distance_Å": 4.84, "neighbours": 4, "spins": "parallel", "J_meV": 0.6}, {"pair": "Ru–Ru", "distance_Å": 5.21, "neighbours": 2, "spins": "parallel", "J_meV": 0.7}, {"pair": "Ru–Ru", "distance_Å": 5.35, "neighbours": 2, "spins": "parallel", "J_meV": 1.1}, {"pair": "Ru–Ru", "distance_Å": 5.58, "neighbours": 2, "spins": "opposed", "J_meV": -1.2}]}, "ground_state": {"method": "r²SCAN", "program": "dft", "energy_above_hull_meV_per_atom": 95, "magnetic_order": "antiferromagnetic"}, "notes_on_the_results": {"notes": ["In this calculation it is an insulator, with a gap of 0.24 eV. That is judged on a k-mesh, between whose points so narrow a gap may close.", "All of one atom's couplings add up to: Ru +67.1 meV. In such a sum each counts as positive where it favours this order. The model fades them out between 7 and 14 Å, and each sum is of the faded ones, though the chief couplings are given whole. In the model, parallel spins lie 63 meV per spin above this order, with the structure held.", "In the model this order is stable against every small turn, so no spiral, canting or other order lies lower.", "The response is on a k-mesh of 64 points, with a smearing of 0.05 eV.", "Moments on 4d and 5d elements, here Ru, often shrink when they're turned far, which this model leaves out.", "The remaining notes are on the crystal's structure and ground state.", "The ground state's band edges weren't searched for again with spin–orbit coupling, so its gap with that may be too wide.", "Without a U, the gap in r²SCAN of a compound with moments on an open d shell can be several times too narrow."]}, "run_times": {"this_property": ["r²SCAN single point (54 atoms, 3×3×3 k-mesh, spin-polarised, light settings): 15 s on 16 vCPUs (AMD EPYC).", "r²SCAN single point with exchange couplings (54 atoms, 4×4×4 k-mesh, spin-polarised): 7.2 min on 16 vCPUs (Intel Xeon).", "UppASD, classical Heisenberg Monte Carlo temperature scan with the model's ground state and spin waves (12 spins and 1,458 couplings per cell, supercells of some thousands of spins): 10 min on 2 vCPUs (AMD EPYC).", "Together these used 2.3 vCPU-hours."]}}